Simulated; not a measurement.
{"formula": "URhIn5", "space_group": "P4/mmm", "property": "relaxed structure and formation energy", "method": {"name": "r²SCAN", "program": "dft", "known_error": "On compounds of Pa to Cm in our tests, with or without rVV10, it missed over 50 measured formation enthalpies by 0.07 to 0.08 eV per atom and 147 volumes by 2.2% on average."}, "notes": ["A learned potential took the relaxation's first steps, and DFT finished it. No distortion of lower symmetry was looked for, except any that an order of spins or orbitals brings, so the crystal may be unstable against one.", "The values with spin–orbit coupling rest on a further run, with no atom moved and the spins started along c. All the others leave it out. With Pa to Cm we haven't tested the coupling's effect on the formation energy, which can differ much between functionals.", "The hull is built from a list of measured and predicted phases of these elements, in the same method. Most of those were relaxed by a learned potential and then loosely by DFT, which in a few left the potential's cell as it was.", "In our tests the cohesive energies of 22 transition metals missed by 0.4 eV per atom on average, and a compound carries its elements' errors in proportion.", "In our tests the cohesive energies of Th to Cm missed by up to 1 eV per atom.", "The states at the Fermi level are averaged over about 0.1 eV.", "A label such as In1 counts that element's sites, in the structure's order.", "The formation energy is relative to α-U, fcc Rh and tetragonal In.", "Our list of phases has no other structure of this formula, so none was compared.", "A partly filled 5f shell has several states in r²SCAN, and a calculation can end in one that is up to 0.1 eV per atom above the lowest, with another gap and another ranking of the magnetic orders. In our tests, r²SCAN's volumes for metals with moments on uranium ran from 4% too small to 7% too large.", "The moments on uranium are the spins alone, without the orbital moment, which opposes the spin and is usually as large or larger. The real moments on uranium, and their order, may be quite different, and in many such metals they vanish.", "Uranium has no stable isotope, so this crystal is radioactive.", "DFT can miss strong correlation in the 5f bands of uranium, so the real states at the Fermi level may be quite different.", "r²SCAN can give a metal moments that are too large, or that the real one lacks, and can choose the wrong order."], "caution": "Some of these results are doubtful; see the notes after them.", "structure": {"cell": {"a": 4.638, "c": 7.521}, "sites": [["U", "1a", 0, 0, 0], ["Rh", "1b", 0, 0, 0.5], ["In", "1c", 0.5, 0.5, 0], ["In", "4i", 0, 0.5, 0.3035]], "relaxed_in": "r²SCAN", "before_relaxation": {"source": "a calculated one from the Open Quantum Materials Database", "space_group": "P4/mmm", "cell": {"a": 4.673, "c": 7.518}, "sites": [["U", "1a", 0, 0, 0], ["Rh", "1b", 0, 0, 0.5], ["In", "1c", 0.5, 0.5, 0], ["In", "4i", 0, 0.5, 0.301]]}}, "values": {"formation_energy_eV_per_atom": -0.421, "energy_above_hull_meV_per_atom": 0, "cohesive_energy_eV_per_atom": 3.69, "band_gap_eV": 0.0, "states_at_fermi_level_per_eV_per_atom": 0.37, "unenhanced_sommerfeld_coefficient_mJ_per_K2_per_mol_of_atoms": 0.88, "density_g_per_cm3": 9.39, "volume_Å3_per_atom": 23.11, "magnetic_order": "antiferromagnetic", "kind_of_order_is_decided_in_this_method": false, "net_moment_μB_per_formula_unit": 0.0, "formation_energy_with_spin_orbit_eV_per_atom": -0.416, "band_gap_with_spin_orbit_eV": 0.0, "states_at_fermi_level_with_spin_orbit_per_eV_per_atom": 0.37, "dimensions_of_bonding": 3, "is_polar": false, "nearest_neighbours_Å": {"Rh–In": 2.75, "In–In": 2.96, "U–In": 3.25}, "neighbours": {"U": "12 In (8 at 3.25 and 4 at 3.28 Å)", "Rh": "8 In at 2.75 Å [cube]", "In1": "8 In at 3.25 Å and 4 U at 3.28 Å [cuboctahedron]", "In2": "2 Rh at 2.75 Å, 7 In (1 at 2.96, 2 at 3.25 and 4 at 3.28 Å) and 2 U at 3.25 Å"}, "shortest_distances_of_other_pairs_Å": {"U–Rh": 3.76}, "lowest_mixture_of_other_formulas": [{"formula": "U2RhIn8", "space_group": "P4/mmm", "share_of_atoms": 0.754, "formation_energy_eV_per_atom": -0.382, "structure_is_from": "the Materials Project"}, {"formula": "RhIn3", "space_group": "P4_2/mnm", "share_of_atoms": 0.16, "formation_energy_eV_per_atom": -0.392, "structure_is_from": "the Materials Project"}, {"formula": "URh6In8", "space_group": "R-3", "share_of_atoms": 0.086, "formation_energy_eV_per_atom": -0.535, "structure_is_by_analogy": true}], "energy_above_that_mixture_meV_per_atom": -24}, "measured": ["Measured: band gap 0 eV (metallic, no gap)."], "notes_on_the_results": {"notes": ["The relaxed crystal is itself among the listed phases, one built by analogy.", "Its orders lie further apart than couplings of spins could put them, mostly by their fillings of the 5f orbitals, so the order is in doubt."]}, "run_times": {"relaxation_and_ground_state": ["r²SCAN single point, 10 runs: from 10 s (7 atoms, 75 k-points, spin-polarised) to 1.8 min (7 atoms, 576 k-points, spin-polarised) on 4 vCPUs (AMD EPYC), summing to 11 min.", "r²SCAN single point, 2 runs (14 atoms, spin-polarised): 20 s (128 k-points, light settings) and 34 s (288 k-points) on 16 vCPUs (AMD EPYC).", "r²SCAN relaxation, 3 runs (spin-polarised): from 36 s (7 atoms, 256 k-points, 4 steps) to 63 s (14 atoms, 147 k-points, 5 steps) on 16 vCPUs (AMD EPYC), summing to 2.7 min.", "r²SCAN single point with band energies (14 atoms, 288 k-points, bands at 70 k-points, spin-polarised): 50 s on 16 vCPUs (AMD EPYC).", "r²SCAN single point with density of states (14 atoms, 75 k-points, 600-point k-mesh for the density of states, spin-polarised): 28 s on 16 vCPUs (AMD EPYC).", "r²SCAN+SOC single point with density of states (14 atoms, 75 k-points, 600-point k-mesh for the density of states): 4.8 min on 16 vCPUs (AMD EPYC).", "Together these used 3.3 vCPU-hours."]}}